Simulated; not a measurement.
{"formula": "Bi2MoO6", "space_group": "I-42m", "property": "electric field gradients and quadrupole couplings", "method": {"name": "r²SCAN", "program": "dft", "known_error": "In our tests on 74 crystals, 83 quadrupole couplings of various elements lay typically 10% from the measured ones, and within 25% four times in five, though small ones can be far off."}, "notes": ["The gradients are for atoms at rest. Vzz is the tensor's principal value of largest size. A coupling is the size of eQVzz/h, for the isotope's tabulated quadrupole moment Q (Stone, IAEA, INDC(NDS)-0833, 2021, and for Bi arXiv:2503.19488). A site's number counts its element's sites in the structure's order. The gradients are calculated with harder PAW data than usual, which can change the gradients at elements other than Bi by about a tenth.", "Spin–orbit coupling is left out, which can move the gradients at and beside Bi. In our tests it moved some heavy elements' by next to nothing, and Bi's in Bi₂Se₃ by over half.", "The remaining notes are on the crystal's structure and ground state.", "With spin–orbit coupling a gap in r²SCAN is usually too narrow, so it needn't be nearer the real one than the gap without."], "caution": "The crystal's structure or ground state is in some doubt; see the notes after the results.", "structure": {"cell": {"a": 4.207, "c": 15.902}, "sites": [["Bi", "4e", 0, 0, 0.3195], ["Mo", "2a", 0, 0, 0], ["O", "4d", 0, 0.5, 0.25], ["O", "8i", 0.2349, 0.2349, 0.0677]], "relaxed_in": "r²SCAN", "starting_structure": "a calculated one from the Alexandria database"}, "values": {"sites": {"Bi": {"Vzz_1e21_V_per_m2": -8.42, "asymmetry": 0.54, "Vzz_axis": "at right angles to c", "isotope": "209Bi", "quadrupole_coupling_size_MHz": 86.0, "highest_NQR_line_MHz": 14.0}, "Mo": {"Vzz_1e21_V_per_m2": -6.1, "asymmetry": 0.0, "isotope": "95Mo", "quadrupole_coupling_size_MHz": 3.24, "highest_NQR_line_MHz": 0.973}, "O1": {"Vzz_1e21_V_per_m2": -1.94, "asymmetry": 0.0, "isotope": "17O", "quadrupole_coupling_size_MHz": 1.2, "highest_NQR_line_MHz": 0.361}, "O2": {"Vzz_1e21_V_per_m2": 4.06, "asymmetry": 0.2, "isotope": "17O", "quadrupole_coupling_size_MHz": 2.51, "highest_NQR_line_MHz": 0.748}}}, "ground_state": {"method": "r²SCAN", "program": "dft", "energy_above_hull_meV_per_atom": 116, "magnetic_order": "none"}, "notes_on_the_results": {"notes": ["By Löwdin's projections, Bi's p orbital along the axis of Vzz holds 0.52 electrons, and the two across it 0.50 each on average. These counts move charge from anions to cations, so they compare only between sites with like neighbours, and to about 0.03 electron. In our tests an imbalance of under 0.2 electron followed the gradient poorly.", "The remaining notes are on the crystal's structure and ground state.", "The crystal lies 116 meV per atom above another structure of this formula, a measured one (COD 9011351) in space group Pca2_1.", "Without spin–orbit coupling, a wide gap in r²SCAN of an oxide of Bi is typically within about 10% of the measured edge of absorption."]}, "run_times": {"this_property": ["r²SCAN single point with electric field gradients (9 atoms, 400 k-points, 800 eV cutoff): 44 s on 4 vCPUs (Intel Xeon).", "r²SCAN single point (9 atoms, 400 k-points): 26 s on 4 vCPUs (Intel Xeon).", "Together these used 4.7 vCPU-minutes."]}}